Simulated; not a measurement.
{"film": "amorphous Al₃O₃N", "guest": "Au", "method": "Plane-wave PAW DFT in our DFT code, at Γ, in fixed periodic cells with one added atom of the guest. Many starts were proposed by a learned potential, and r²SCAN found every structure here, with a cutoff of 330 eV, coarse grids and a held total spin. Energies are single points at those structures, with a free spin and the program's search for lower electronic states, in r²SCAN, r²SCAN+rVV10 and PBEsol at 570 eV, and in HSE06 and DD-PBE0 at 510 eV. (The cutoffs are smooth, and the program's warnings quote their upper ends, 10% higher.) Another method may prefer another site, spin or path than r²SCAN's. DD-PBE0 is PBE0 with 1/ε∞ of exact exchange, here 0.31. A full shell with a wide gap was tested for a magnetic state only in r²SCAN. There is no spin–orbit coupling, and no thermal or zero-point term. A cell's highest filled and lowest empty Kohn–Sham levels are given where they lie at the guest, shifted for its images, which can put them outside the gap.", "cells": "The film is modelled by 6 periodic cells, with no surface, which were chosen from 12 for a low energy and a wide gap. First the learned potential PET-MAD-S 1.6 quenched them from the melt at a median rate of about 60 K/ps, with springs to keep hot anions from pairing. r²SCAN, in an earlier build of our DFT code, then aged each by keeping whichever of over 100 local disturbances lowered it, and r²SCAN+rVV10 relaxed it to zero stress. This record uses 2 of them.", "check_against_measurements": "We found no measured energy of solution or charge level to check these against. Ten ions' bonds in silica, two silicate glasses and As₂Se₃ were a mean of 3.7% from those in X-ray absorption, and mostly too long, which missed our mark of 3%. The measured ions have compensating charges nearby, which these lack, and six are in a glass of another composition.", "known_errors": "Cells scatter by a median 0.14 eV, and in 10 trials another seed's first search moved the stablest energy by a mean of 0.15 eV (each about 6% of a typical one), and at worst by 0.65 eV. In cells four times as large, 9 energies at charge +1 moved by a mean of 0.02 eV (about 1%), 16 at +2 by 0.10 eV (2%), and 10 at higher charges by 0.25 eV (5%), and at worst by 0.53 eV. About a tenth of charged sites have a potential that is centred away from the guest, and can be further off. VASP's r²SCAN, at the same structures, differed from 21 energies of solution by a mean of 0.04 eV (1.5%). A search twice as hard found a site over 0.1 eV lower for 16 of 81 charges, and ended that much higher for 3. Real films have rarer and deeper sites, and other defects, than a few small cells do, and their density may differ.", "film_alone": {"atoms_in_a_cell": {"Al": 48, "N": 16, "O": 48}, "density_g_per_cm3": 3.19, "r²SCAN_permittivity_at_Γ_as_a_median_of_three_cells": {"static": 8.93, "optical": 3.19}, "gap_at_Γ_eV": {"r²SCAN": 3.8, "r²SCAN+rVV10": 3.74, "PBEsol": 3.14, "HSE06": 4.7, "DD-PBE0": 5.99}}, "definitions": "An energy of solution is that of moving one atom from its own crystal (fcc Au, relaxed in each semilocal method on a dense mesh), or from the vacuum, to the lowest site found in a cell. Any electrons go to or from the middle of that method's gap. A real contact sets another Fermi level, and each eV higher adds the charge × 1 eV, so a negative energy needn't mean that the metal dissolves. A charge is the whole cell's, and needn't be the guest's oxidation state. Its images are corrected by Kumagai and Oba's scheme. Charges from −1 to +3 were tried. A learned potential relaxed over 100 starts in a cell, in its voids and its bonds, and at each charge r²SCAN relaxed the lowest few and some others. The guest replaces no atom, so a slow reaction with the film could end lower. A charge has values only if r²SCAN leaves no loose electron, hole or spin in the film in at least half of the cells, though the film's own bonds may take up or give a pair of electrons. A level under 0 or over the gap lies in a band. Two of the film's atoms count as bonded up to 0.33 Å over their covalent radii's sum, unless both are Si, Ge, B or P and they share two or more N, O or C neighbours. A bond is listed as broken or made only if their distance also changes by over 0.5 Å, and a metal's contacts with metals, Si or Ge aren't listed.", "stablest_charge_at_mid-gap": {"r²SCAN": "+1", "r²SCAN+rVV10": "+1", "PBEsol": "+1", "HSE06": "+1", "DD-PBE0": "+1"}, "its_mean_energy_of_solution_eV": {"from_its_crystal": {"r²SCAN": 2.18, "r²SCAN+rVV10": 2.06, "PBEsol": 1.92}, "from_the_free_atom": {"r²SCAN": -1.24, "r²SCAN+rVV10": -1.76, "PBEsol": -1.81, "HSE06": -0.9, "DD-PBE0": -1.0}}, "references'_moments_μB": {"the_free_atom": 1.0}, "mean_charge_levels_over_the_valence_edge_eV": {"r²SCAN": {"+2/+1": 0.25, "+1/−1": 2.29}, "r²SCAN+rVV10": {"+2/+1": 0.26, "+1/−1": 2.26}, "PBEsol": {"+2/+1": -0.02, "+1/−1": 2.04}, "HSE06": {"+2/+1": 0.84, "+1/−1": 3.11}, "DD-PBE0": {"+2/+1": 1.55, "+1/−1": 3.87}}, "methods_agree_on": {"the_stablest_charge": true, "the_sign_from_its_crystal": true, "the_sign_from_the_free_atom": true}, "by_charge": {"−1": {"mean_from_its_crystal_eV": {"r²SCAN+rVV10": 2.85, "PBEsol": 2.86}, "mean_from_the_free_atom_eV": {"r²SCAN+rVV10": -0.97, "PBEsol": -0.87, "HSE06": 0.62, "DD-PBE0": 0.75}, "r²SCAN_lowest_sites": {"cell 1": {"charge_correction_in_that_eV": 0.28, "film's_bonds_changed": {"broken": {"Al–O": 3, "Al–N": 3}, "made": {"Al–O": 4}}, "neighbours_Å": "N 2.24, Al 2.35, Al 2.48, Al 3.13", "guest's_Bader_charge_e": -0.99, "cell's_moment_μB": 0, "atoms_within_3.6_Å_of_the_guest_xyz": "N -1.74 1.17 -0.79; Al 2.01 0.71 1.01; Al 0.45 -2.41 -0.33; Al -1.94 1.51 1.03; O -1.23 -2.49 0.39; O 0.92 1.88 -1.88; O -0.41 -2.14 -1.93; N -2.11 -0.03 2.09; Al -0.83 2.39 -1.79; Al -0.55 0.28 3.07; O 3.05 0.82 -0.49; O 1.74 2.54 0.88; O 1.06 1.10 2.88; Al -2.50 -1.65 1.31; N 1.99 -0.85 -2.46; Al 2.32 0.84 -2.15; O 2.28 -2.38 -0.02; Al -2.10 -2.49 -1.28; Al 1.39 3.15 -0.75; Al 0.48 -1.31 -3.25; N -1.02 2.80 2.01"}, "cell 2": {"from_its_crystal_eV": 2.98, "charge_correction_in_that_eV": 0.19, "film's_bonds_changed": {"broken": {"Al–O": 4, "Al–N": 1}, "made": {"Al–O": 5}}, "neighbours_Å": "Al 2.42, N 2.44, Al 2.51", "guest's_Bader_charge_e": -0.94, "cell's_moment_μB": 0, "highest_filled_level": {"over_the_film's_valence_edge_eV": 1.51, "share_on_the_guest": 0.27}, "atoms_within_3.6_Å_of_the_guest_xyz": "Al 1.32 -0.55 1.95; N 1.10 -1.13 -1.86; Al -1.67 0.16 1.87; O -2.70 0.45 0.29; Al -0.16 -2.36 -1.46; Al 0.75 0.34 -2.90; O -0.11 -0.24 3.01; O 1.31 2.80 0.00; Al -2.86 -1.07 -0.67; O -1.78 -1.72 -2.06; N 2.94 0.34 1.31; O 1.42 -2.31 1.84; O -0.88 -3.16 0.02; N 0.37 2.12 -2.49; Al 2.42 2.11 1.12; O 1.22 2.32 2.41"}}}, "0": {"mean_from_its_crystal_eV": {"r²SCAN": 3.05, "r²SCAN+rVV10": 2.94, "PBEsol": 2.88}, "mean_from_the_free_atom_eV": {"r²SCAN": -0.38, "r²SCAN+rVV10": -0.88, "PBEsol": -0.85, "HSE06": 0.36, "DD-PBE0": 0.38}, "r²SCAN_lowest_sites": {"cell 1": {"from_its_crystal_eV": 3.13, "film's_bonds_changed": {"broken": {"Al–N": 2, "Al–O": 1}, "made": {"Al–O": 2}}, "neighbours_Å": "N 2.17, Al 2.49, Al 2.72", "guest's_Bader_charge_e": -0.36, "cell's_moment_μB": 1.0, "guest's_Hirshfeld_moment_μB": 0.35, "highest_filled_level": {"over_the_film's_valence_edge_eV": 0.77, "share_on_the_guest": 0.34}, "lowest_empty_level": {"over_the_film's_valence_edge_eV": 1.87, "share_on_the_guest": 0.35}, "atoms_within_3.6_Å_of_the_guest_xyz": "N -0.39 1.96 0.84; Al 2.03 -0.29 -1.40; O -1.66 -1.05 1.86; Al -0.75 -0.45 -2.58; O 0.69 -1.96 1.93; O -2.27 -0.16 -1.70; O 0.89 0.26 -2.71; O 2.23 1.59 -0.99; O 1.16 0.61 2.69; Al -0.90 -2.57 1.33; Al -0.23 -0.62 2.99; Al 0.99 2.22 1.98; O -0.74 -3.22 -0.33; Al -0.31 3.38 -0.28; Al -1.73 2.10 2.15; O 2.13 -2.10 -1.91; Al 1.44 2.01 -2.59"}, "cell 2": {"from_its_crystal_eV": 2.96, "film's_bonds_changed": {"broken": {"Al–O": 5, "Al–N": 1}, "made": {"Al–O": 6}}, "neighbours_Å": "N 2.25, Al 2.48, O 2.50", "guest's_Bader_charge_e": -0.4, "cell's_moment_μB": 1.0, "guest's_Hirshfeld_moment_μB": 0.36, "highest_filled_level": {"over_the_film's_valence_edge_eV": 1.68, "share_on_the_guest": 0.36}, "lowest_empty_level": {"over_the_film's_valence_edge_eV": 2.61, "share_on_the_guest": 0.35}, "atoms_within_3.6_Å_of_the_guest_xyz": "N 0.89 -1.17 -1.70; Al 1.18 -0.60 2.10; O -2.43 0.11 0.57; Al -0.38 -2.42 -1.33; Al 0.53 0.31 -2.79; O 1.08 2.76 0.11; Al -1.95 -0.04 2.26; O -0.35 -0.33 3.09; N 2.79 0.30 1.42; N 0.12 2.07 -2.38; Al 2.20 2.04 1.22; O 1.17 -2.36 1.95; O -1.99 -1.78 -1.91; Al -3.04 -1.19 -0.47; O -1.13 -3.16 0.16; O 0.99 2.17 2.52"}}}, "+1": {"mean_from_its_crystal_eV": {"r²SCAN": 2.18, "r²SCAN+rVV10": 2.06, "PBEsol": 1.92}, "mean_from_the_free_atom_eV": {"r²SCAN": -1.24, "r²SCAN+rVV10": -1.76, "PBEsol": -1.81, "HSE06": -0.9, "DD-PBE0": -1.0}, "r²SCAN_lowest_sites": {"cell 1": {"from_its_crystal_eV": 2.23, "charge_correction_in_that_eV": 0.07, "film's_bonds_changed": {"broken": {"Al–N": 2, "Al–O": 3}, "made": {"Al–O": 4, "Al–N": 1}}, "neighbours_Å": "N 2.00, O 2.05, Al 2.96, Al 3.09", "guest's_Bader_charge_e": 0.17, "cell's_moment_μB": 0, "atoms_within_3.6_Å_of_the_guest_xyz": "N -0.73 1.71 -0.74; O 0.73 -1.88 0.34; Al 0.84 2.58 -0.47; Al -0.89 -2.59 0.30; Al 1.90 -1.99 -1.00; Al -0.65 -1.34 -2.56; N -1.78 -2.03 -1.29; Al -2.13 2.12 0.31; N 1.17 -1.24 -2.55; Al 2.99 0.42 0.65; Al -0.97 1.63 -2.58; O -0.46 0.02 3.20; O 3.14 -0.90 -0.47; N 2.61 2.01 -0.21; N 2.32 0.89 2.34; O 0.93 1.64 -2.91; O -1.71 2.25 2.01; O 0.77 3.22 1.21; N -1.74 -2.38 1.99"}, "cell 2": {"from_its_crystal_eV": 2.14, "charge_correction_in_that_eV": 0.16, "film's_bonds_changed": {"broken": {"Al–O": 2, "Al–N": 1}, "made": {"Al–O": 2}}, "neighbours_Å": "N 2.05, O 2.05", "guest's_Bader_charge_e": 0.18, "cell's_moment_μB": 0, "highest_filled_level": {"over_the_film's_valence_edge_eV": 0.41, "share_on_the_guest": 0.2}, "atoms_within_3.6_Å_of_the_guest_xyz": "N 1.05 0.97 -1.47; O -1.39 -1.05 1.08; Al -0.35 2.13 -1.48; Al 2.22 -0.43 -1.47; O -1.91 1.17 -1.60; O 0.86 -0.91 2.63; N 2.15 -1.98 -0.31; Al -2.03 -2.29 0.01; O 2.37 1.89 0.55; O -0.09 2.14 2.29; O -0.86 -2.69 -1.38; Al -0.91 -1.22 2.75; Al 2.23 -1.64 1.66; Al -3.20 0.50 -0.48; N -0.19 3.33 -0.05; Al 0.74 -3.21 -0.61; Al 1.15 2.91 1.28; Al -1.41 2.87 1.34; Al 0.56 0.83 3.37; Al 2.57 2.10 -1.27; O -3.19 -1.34 -0.93; O -0.53 -0.62 -3.49"}}}, "+2": {"mean_from_its_crystal_eV": {"r²SCAN": 3.84, "r²SCAN+rVV10": 3.68, "PBEsol": 3.51}, "mean_from_the_free_atom_eV": {"r²SCAN": 0.41, "r²SCAN+rVV10": -0.14, "PBEsol": -0.22, "HSE06": 0.62, "DD-PBE0": 0.44}, "r²SCAN_lowest_sites": {"cell 1": {"from_its_crystal_eV": 4.0, "charge_correction_in_that_eV": 0.56, "film's_bonds_changed": {"broken": {"Al–N": 2, "Al–O": 1}}, "neighbours_Å": "N 1.99, O 2.00, Al 2.37", "guest's_Bader_charge_e": 0.19, "cell's_moment_μB": 1.0, "atoms_within_3.6_Å_of_the_guest_xyz": "N 0.89 1.47 1.01; O -0.74 -1.32 -1.30; Al 1.85 0.92 -1.16; O -1.83 0.55 1.81; O -0.34 -1.73 1.98; Al -0.39 1.50 2.47; Al 0.53 -1.40 -2.51; O 1.98 -0.47 -2.25; Al 0.84 3.03 0.02; Al -2.09 -1.29 2.02; N 1.23 2.49 -1.73; Al -2.35 -2.05 -1.23; Al 2.28 1.51 2.18; O -0.80 3.39 -0.47; Al 1.09 -1.36 3.10; N -2.10 1.64 -2.40; Al -0.57 2.76 -2.23"}, "cell 2": {"from_its_crystal_eV": 3.68, "charge_correction_in_that_eV": 0.72, "film's_bonds_changed": {"broken": {"Al–O": 2, "Al–N": 1}, "made": {"Al–O": 2}}, "neighbours_Å": "N 1.99, O 2.02", "guest's_Bader_charge_e": 0.35, "cell's_moment_μB": 1.0, "guest's_Hirshfeld_moment_μB": 0.13, "lowest_empty_level": {"over_the_film's_valence_edge_eV": 0.59, "share_on_the_guest": 0.14}, "atoms_within_3.6_Å_of_the_guest_xyz": "N 1.10 1.01 -1.31; O -1.34 -1.02 1.11; Al -0.35 2.24 -1.40; O -1.85 1.22 -1.55; Al 2.35 -0.42 -1.39; O 0.90 -0.84 2.63; N 2.20 -1.93 -0.26; Al -2.00 -2.26 0.05; O 2.36 1.86 0.51; O -0.81 -2.64 -1.33; Al -0.86 -1.18 2.79; O -0.06 2.16 2.30; Al -3.16 0.55 -0.43; Al 2.29 -1.60 1.72; Al 0.79 -3.16 -0.57; N -0.13 3.39 0.01; Al 1.20 2.94 1.34; O -0.45 -0.54 -3.40; O -3.14 -1.28 -0.88; Al -1.37 2.94 1.39; Al 0.60 0.88 3.40"}}}}, "charges_with_no_value": {"+3": "In r²SCAN a hole lies in the film, or in a new bond between its anions, in most or all of the cells."}, "doubts": ["Some of these results are doubtful; see the notes after them."], "notes_on_the_results": {"doubts": ["At charge +2 in cell 1, in r²SCAN, r²SCAN+rVV10 and PBEsol, a hole lies in the film, or in a new bond between its anions.", "At charge +2 in cell 1, in HSE06 and DD-PBE0, much of the spin lies in the film, away from the guest."]}, "run_times": ["the guest's starting places, by geometry alone, 2 runs: 6 to 11 s each on 4 vCPUs (AMD EPYC 9755).", "relaxations with a learned potential, and not DFT, 20 runs (113 atoms): 5 to 21 s each on one shared H100.", "relaxations at each charge, in r²SCAN at the searches' cutoff, in our DFT code, 2 runs (113 atoms): 97 to 108 s each on one H100.", "single points in r²SCAN, then r²SCAN+rVV10, then PBEsol, with the search for lower states, in our DFT code, 10 runs (112 to 113 atoms): 37 to 252 s each on 8 vCPUs (AMD EPYC, AMD EPYC 9755).", "single points in HSE06, then DD-PBE0, with the search for lower states, in our DFT code, 2 runs (112 atoms): 12 to 13 s each on one H200.", "relaxations at each charge, in r²SCAN at the searches' cutoff, in our DFT code (113 atoms): 276 s on 4 vCPUs (AMD EPYC 9755).", "single points in HSE06, then DD-PBE0, with the search for lower states, in our DFT code, 8 runs (113 atoms): 14 to 35 s each on one H100.", "relaxations of the film with the guest taken out, in r²SCAN at the searches' cutoff, in our DFT code, 2 runs (112 atoms): 178 to 282 s each on 4 vCPUs (AMD EPYC 9755).", "single points in r²SCAN, with the search for lower states, in our DFT code, 2 runs (112 atoms): 100 to 152 s each on 8 vCPUs (AMD EPYC 9755).", "the free atom in r²SCAN, in our DFT code (1 atoms): 26 s on 8 vCPUs (AMD EPYC).", "the free atom in r²SCAN+rVV10, in our DFT code (1 atoms): 33 s on 8 vCPUs (AMD EPYC).", "the free atom in PBEsol, in our DFT code (1 atoms): 16 s on 8 vCPUs (AMD EPYC).", "the free atom in HSE06, in our DFT code (1 atoms): 22 s on 8 vCPUs (AMD EPYC).", "the free atom in DD-PBE0, in our DFT code (1 atoms): 38 s on 8 vCPUs (AMD EPYC 9755).", "the guest's own crystal, relaxed in r²SCAN, in our DFT code (1 atoms): 10 s on 8 vCPUs (AMD EPYC).", "the guest's own crystal, relaxed in r²SCAN+rVV10, in our DFT code (1 atoms): 11 s on 8 vCPUs (AMD EPYC).", "the guest's own crystal, relaxed in PBEsol, in our DFT code (1 atoms): 8 s on 8 vCPUs (AMD EPYC)."]}